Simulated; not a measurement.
{"formula": "Eu2MnSi2O7", "space_group": "P-42_1m", "property": "phonon spectrum", "method": {"name": "harmonic phonons by finite displacements in r²SCAN+U", "program": "The DFT code for the forces and phonopy 4.13 for the interpolation, with our own scripts for the force constants and sums", "known_error": "In our tests of r²SCAN on magnetic insulators, mostly with a U, the highest optical frequency at Γ, without any longitudinal shift, was typically 1% from the measured one and at worst 35% (17 crystals), and the entropy, which lacks the spins' part, up to 22% too low (4)."}, "notes": ["The force constants are from frozen waves at 6 distinct wavevectors, on a superlattice that is at least 10 Å across.", "The sums over the modes are given whether or not the crystal survives to each temperature, and leave out anharmonicity, thermal expansion and the spins' part.", "The forces are those of its calculated ferrimagnetic order at 0 K.", "An instability between the calculated wavevectors could be missed, as could a weak one to a uniform strain.", "The Debye temperature is that of a Debye spectrum with the same mean frequency, and can lie far from the usual one, which rests on the sound waves.", "The dispersion's lines are in the reciprocal axes of the conventional cell, and run from Γ up to the wave that doubles the primitive cell. A point with * is interpolated, which is least sure for the lowest branches, and can make a real mode imaginary. Without the LO–TO splitting, its longitudinal modes may be too low at ζ = 0, and any interpolated point is less sure.", "The remaining notes are on the crystal's structure and ground state.", "r²SCAN can make the volume of a compound of divalent Eu 5% too small.", "r²SCAN puts europium's filled 4f states too high, so the real gap may be much wider than r²SCAN's.", "r²SCAN+U can choose the wrong magnetic order, or give one to a crystal that really has none."], "caution": "Some of these results are doubtful; see the notes after them.", "structure": {"cell": {"a": 8.128, "c": 5.141}, "sites": [["Eu", "4e", 0.1656, 0.6656, 0.4934], ["Mn", "2a", 0, 0, 0], ["Si", "4e", 0.3628, 0.8628, 0.0611], ["O", "2c", 0, 0.5, 0.8363], ["O", "4e", 0.3589, 0.8589, 0.7495], ["O", "8f", 0.0784, 0.1958, 0.79]], "relaxed_in": "r²SCAN+U (U = 1.7 eV on Mn)", "starting_structure": "a measured one from the Crystallography Open Database"}, "values": {"has_imaginary_modes": false, "highest_frequency_cm-1": 1035, "optical_frequencies_at_gamma_cm-1": [57, 61, 61, 74, 75, 87, 87, 112, 112, 112, 113, 115, 125, 125, 142, 146, 150, 155, 155, 174, 174, 177, 177, 190, 203, 210, 234, 240, 249, 264, 264, 297, 302, 302, 317, 317, 341, 410, 430, 430, 430, 440, 449, 454, 459, 459, 459, 509, 509, 553, 553, 570, 578, 632, 646, 829, 829, 888, 893, 897, 901, 901, 959, 969, 969, 986, 992, 1011, 1011], "frequencies_at_zone_boundary_cm-1": {"X": [45, 45, 51, 51, 68, 68, 74, 74, 83, 83, 101, 101, 114, 114, 123, 123, 138, 138, 147, 147, 150, 150, 174, 174, 187, 187, 210, 210, 227, 227, 237, 237, 251, 251, 303, 303, 311, 311, 322, 322, 418, 418, 440, 440, 451, 451, 456, 456, 473, 473, 500, 500, 550, 550, 577, 577, 640, 640, 834, 834, 887, 887, 899, 899, 937, 937, 977, 977, 988, 988, 1013, 1013], "M": [52, 52, 61, 61, 66, 66, 71, 71, 82, 82, 102, 102, 112, 112, 116, 116, 126, 126, 155, 155, 163, 163, 176, 176, 186, 186, 213, 213, 221, 221, 241, 241, 250, 250, 300, 300, 302, 302, 336, 336, 422, 422, 435, 435, 454, 454, 460, 460, 462, 462, 502, 502, 550, 550, 578, 578, 642, 642, 837, 837, 887, 887, 897, 897, 937, 937, 984, 984, 985, 985, 1014, 1014], "Z": [53, 59, 59, 61, 74, 76, 76, 80, 80, 89, 92, 92, 104, 108, 112, 114, 114, 126, 130, 136, 136, 141, 159, 159, 178, 178, 196, 221, 223, 223, 227, 255, 264, 264, 308, 308, 315, 323, 331, 331, 418, 427, 438, 438, 438, 447, 459, 459, 466, 468, 498, 498, 544, 544, 578, 581, 638, 640, 829, 829, 891, 893, 900, 900, 904, 948, 986, 986, 1000, 1006, 1006, 1035], "A": [60, 60, 64, 64, 67, 67, 76, 76, 78, 78, 101, 101, 104, 104, 113, 113, 123, 123, 138, 138, 162, 162, 164, 164, 173, 173, 212, 212, 224, 224, 241, 241, 249, 249, 299, 299, 322, 322, 323, 323, 429, 429, 440, 440, 454, 454, 460, 460, 466, 466, 488, 488, 547, 547, 574, 574, 640, 640, 838, 838, 887, 887, 897, 897, 931, 931, 994, 994, 1007, 1007, 1009, 1009], "R": [60, 60, 62, 62, 65, 65, 80, 80, 86, 86, 95, 95, 100, 100, 110, 110, 128, 128, 133, 133, 156, 156, 166, 166, 174, 174, 211, 211, 223, 223, 239, 239, 252, 252, 304, 304, 319, 319, 331, 331, 426, 426, 443, 443, 451, 451, 454, 454, 465, 465, 494, 494, 545, 545, 577, 577, 639, 639, 834, 834, 888, 888, 902, 902, 927, 927, 990, 990, 1004, 1004, 1017, 1017]}, "dispersion_cm-1": {"(ζ, 0, 0)": {"ζ = 0": [0, 0, 0, 57, 61, 61, 74, 75, 87, 87, 112, 112, 112, 113, 115, 125, 125, 142, 146, 150, 155, 155, 174, 174, 177, 177, 190, 203, 210, 234, 240, 249, 264, 264, 297, 302, 302, 317, 317, 341, 410, 430, 430, 430, 440, 449, 454, 459, 459, 459, 509, 509, 553, 553, 570, 577, 632, 646, 829, 829, 888, 893, 897, 901, 901, 959, 969, 969, 986, 992, 1011, 1011], "ζ = 1/4*": [26, 29, 48, 57, 62, 65, 70, 71, 86, 91, 103, 109, 111, 114, 119, 123, 128, 143, 144, 150, 152, 158, 170, 177, 180, 181, 197, 206, 218, 231, 242, 244, 253, 262, 301, 303, 306, 314, 314, 336, 413, 423, 437, 439, 447, 451, 453, 455, 460, 468, 506, 507, 551, 552, 573, 578, 635, 645, 830, 833, 887, 888, 898, 900, 917, 950, 972, 977, 986, 990, 1012, 1013], "ζ = 1/2": [45, 45, 51, 51, 68, 68, 74, 74, 83, 83, 101, 101, 114, 114, 123, 123, 138, 138, 147, 147, 150, 150, 174, 174, 187, 187, 210, 210, 227, 227, 237, 237, 251, 251, 303, 303, 311, 311, 322, 322, 418, 418, 440, 440, 451, 451, 456, 456, 473, 473, 500, 500, 550, 550, 577, 577, 640, 640, 834, 834, 887, 887, 899, 899, 937, 937, 977, 977, 988, 988, 1013, 1013]}, "(ζ, ζ, 0)": {"ζ = 0": [0, 0, 0, 57, 61, 61, 74, 75, 87, 87, 112, 112, 112, 113, 115, 125, 125, 142, 146, 150, 155, 155, 174, 174, 177, 177, 190, 203, 210, 234, 240, 249, 264, 264, 297, 302, 302, 317, 317, 341, 410, 430, 430, 430, 440, 449, 454, 459, 459, 459, 509, 509, 553, 553, 570, 577, 632, 646, 829, 829, 888, 893, 897, 901, 901, 959, 969, 969, 986, 992, 1011, 1011], "ζ = 1/4*": [31, 37, 58, 61, 66, 67, 67, 73, 86, 89, 98, 109, 110, 110, 118, 119, 133, 140, 144, 149, 154, 163, 173, 178, 181, 184, 201, 211, 223, 230, 233, 246, 255, 255, 302, 302, 309, 309, 315, 336, 415, 424, 438, 442, 449, 450, 453, 454, 467, 467, 500, 508, 550, 551, 575, 578, 637, 644, 833, 835, 885, 888, 898, 899, 925, 945, 974, 980, 986, 990, 1012, 1014], "ζ = 1/2": [52, 52, 61, 61, 66, 66, 71, 71, 82, 82, 102, 102, 112, 112, 116, 116, 126, 126, 155, 155, 163, 163, 176, 176, 186, 186, 213, 213, 221, 221, 241, 241, 250, 250, 300, 300, 302, 302, 336, 336, 422, 422, 435, 435, 454, 454, 460, 460, 462, 462, 502, 502, 550, 550, 578, 578, 642, 642, 837, 837, 887, 887, 897, 897, 937, 937, 984, 984, 985, 985, 1014, 1014]}, "(0, 0, ζ)": {"ζ = 0": [0, 0, 0, 57, 61, 61, 74, 75, 87, 87, 112, 112, 112, 113, 115, 125, 125, 142, 146, 150, 155, 155, 174, 174, 177, 177, 190, 203, 210, 234, 240, 249, 264, 264, 297, 302, 302, 317, 317, 341, 410, 430, 430, 430, 440, 449, 454, 459, 459, 459, 509, 509, 553, 553, 570, 577, 632, 646, 829, 829, 888, 893, 897, 901, 901, 959, 969, 969, 986, 992, 1011, 1011], "ζ = 1/4*": [40, 40, 58, 65, 67, 67, 73, 82, 86, 86, 106, 109, 109, 115, 117, 122, 122, 131, 131, 140, 144, 144, 160, 160, 180, 180, 192, 205, 221, 231, 233, 254, 264, 264, 303, 306, 306, 324, 324, 335, 414, 429, 434, 434, 439, 447, 459, 459, 461, 464, 504, 504, 548, 548, 561, 588, 638, 642, 829, 829, 889, 894, 900, 900, 900, 954, 978, 978, 995, 1009, 1009, 1012], "ζ = 1/2": [53, 59, 59, 61, 74, 76, 76, 80, 80, 89, 92, 92, 104, 108, 112, 114, 114, 126, 130, 136, 136, 141, 159, 159, 178, 178, 196, 221, 223, 223, 227, 255, 264, 264, 308, 308, 315, 323, 331, 331, 418, 427, 438, 438, 438, 447, 459, 459, 466, 468, 498, 498, 544, 544, 578, 581, 638, 640, 829, 829, 891, 893, 900, 900, 904, 948, 986, 986, 1000, 1006, 1006, 1035]}}, "density_of_states": {"bin_width_cm-1": 100, "percent_of_modes": [15, 21, 11, 8, 16, 7, 3, 0, 7, 8, 4]}, "mean_frequency_cm-1": 399, "mean_frequency_by_element_cm-1": {"Eu": 92, "Mn": 206, "Si": 581, "O": 461}, "debye_temperature_of_the_mean_frequency_K": 765, "widest_gap_cm-1": 183, "branch_groups": [{"branches": 34, "range_cm-1": [0, 267], "kinetic_energy_percent": {"O": 42, "Eu": 35, "Mn": 15}}, {"branches": 6, "range_cm-1": [297, 341], "kinetic_energy_percent": {"O": 82, "Si": 12}}, {"branches": 10, "range_cm-1": [410, 474], "kinetic_energy_percent": {"O": 79, "Si": 16}}, {"branches": 2, "range_cm-1": [488, 509], "kinetic_energy_percent": {"O": 74, "Si": 22}}, {"branches": 2, "range_cm-1": [544, 553], "kinetic_energy_percent": {"O": 82, "Si": 14}}, {"branches": 2, "range_cm-1": [561, 588], "kinetic_energy_percent": {"O": 78, "Si": 19}}, {"branches": 2, "range_cm-1": [632, 646], "kinetic_energy_percent": {"Si": 56, "O": 44}}, {"branches": 2, "range_cm-1": [829, 838], "kinetic_energy_percent": {"O": 87, "Si": 12}}, {"branches": 6, "range_cm-1": [885, 959], "kinetic_energy_percent": {"O": 65, "Si": 35}}, {"branches": 6, "range_cm-1": [969, 1035], "kinetic_energy_percent": {"O": 64, "Si": 36}}], "zero_point_energy_meV_per_atom": 74.1, "vibrational_free_energy_meV_per_atom": {"50 K": 74, "100 K": 71, "200 K": 59, "298 K": 40, "600 K": -52, "1000 K": -229}, "vibrational_entropy_J_per_K_mol_atoms": {"50 K": 2.4, "100 K": 7.1, "200 K": 15.4, "298 K": 21.9, "600 K": 36.2, "1000 K": 48.1}, "isochoric_heat_capacity_J_per_K_mol_atoms": {"50 K": 4.6, "100 K": 9.2, "200 K": 14.7, "298 K": 18.0, "600 K": 22.4, "1000 K": 23.9}, "isochoric_specific_heat_at_298_K_J_per_g_K": 0.411, "mean_on_site_force_constant_N_per_m": {"Eu": 97, "Mn": 190, "Si": 731, "O": 280}, "rms_displacement_along_one_axis_at_298_K_Å": {"Eu": 0.095, "Mn": 0.09, "Si": 0.078, "O": 0.106}, "rms_displacement_along_one_axis_at_0_K_Å": {"Eu": 0.038, "Mn": 0.045, "Si": 0.043, "O": 0.062}, "rms_displacement_by_axis_at_298_K_Å": {"Eu": {"c": 0.091, "perpendicular to c": 0.097}, "Mn": {"c": 0.103, "perpendicular to c": 0.083}, "Si": {"c": 0.071, "perpendicular to c": 0.081}, "O": {"c": 0.092, "perpendicular to c": 0.112}}}, "ground_state": {"method": "r²SCAN+U", "program": "dft", "energy_above_hull_meV_per_atom": 0, "magnetic_order": "ferrimagnetic"}, "notes_on_the_results": {"notes": ["With so small a gap the electrons are smeared by 0.15 eV, as a metal's are, which can put some of them across it.", "The band gap in r²SCAN+U is too small for Born charges, so the LO–TO splitting is left out near Γ, and the top of each band of modes may be too low. So may the highest frequency, and any gap between the bands may be too wide or not be real.", "The zone's boundary is listed only where a wave doubles the cell. The softest mode there has 62% of its kinetic energy on Eu and 22% on O. O moves furthest.", "The remaining notes are on the crystal's structure and ground state.", "The lowest calculated mixture of competing phases rests on the fitted energy of Mn, with which that metal's compounds are usually off by 0.1 eV for each of its atoms, and seldom by over 0.3. Alloys and other metal-rich compounds of Mn are left out in r²SCAN+U, and one of them might lower the mixture.", "Going by its formulas, the lowest mixture of competing phases holds more trivalent Eu than the crystal does. r²SCAN binds that ion too weakly, and so puts the crystal too low against that mixture."]}, "run_times": {"this_property": ["r²SCAN+U single point, 93 runs (spin-polarised): from 33 s (24 atoms, 128 k-points) to 3.2 min (48 atoms, 64 k-points) on 16 vCPUs (AMD EPYC), summing to 3.0 h.", "phonopy, phonon spectrum and thermal properties from given force constants (24 atoms): 3 s on 4 vCPUs (AMD EPYC).", "phonopy, phonon density of states from given force constants (24 atoms): 2 s on 4 vCPUs (AMD EPYC).", "phonopy, phonon dispersion from given force constants (24 atoms): 2 s on 4 vCPUs (AMD EPYC).", "Together these used 48 vCPU-hours."]}}